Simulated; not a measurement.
{"formula": "Pd4CuSn", "space_group": "C2/m", "property": "Mössbauer parameters", "of": {"nucleus": "119Sn"}, "method": {"name": "r²SCAN", "program": "dft", "known_error": "In our tests its isomer shifts missed 27 measured ones by 0.12 mm/s on average, and its splittings were typically a quarter off, and too large for tin(II)."}, "notes": ["The parameters are for atoms at rest. Velocities are for the γ ray of 23.87 keV. The splitting has the sign of eQVzz, for the excited level's tabulated quadrupole moment Q of −132 mb (Stone, IAEA, INDC(NDS)-0833, 2021).", "The isomer shift is against CaSnO₃ or SnO₂, from the density at the nucleus by a straight line that is fitted to the measured shifts of 27 sites. How well it ranks similar crystals hasn't been tested.", "Spin–orbit coupling is left out, which can move the gradients at and beside Sn. In our tests it moved some heavy elements' by next to nothing, and Bi's in Bi₂Se₃ by over half."], "structure": {"cell": {"a": 8.926, "b": 3.794, "c": 5.668, "beta": 108.48}, "sites": [["Pd", "4i", 0.334, 0, 0.163], ["Pd", "4i", 0.3412, 0, 0.6761], ["Cu", "2a", 0, 0, 0], ["Sn", "2c", 0, 0, 0.5]], "relaxed_in": "r²SCAN", "starting_structure": "a calculated one from the Alexandria database"}, "values": {"sites": {"Sn": {"isomer_shift_mm_per_s": 1.46, "quadrupole_splitting_mm_per_s": -0.35, "Vzz_1e21_V_per_m2": 4.18, "asymmetry": 0.33, "Vzz_axis": "towards a neighbouring Cu"}}}, "ground_state": {"method": "r²SCAN", "program": "dft", "energy_above_hull_meV_per_atom": 53, "magnetic_order": "none"}, "notes_on_the_results": {"notes": ["By Löwdin's projections, Sn's valence shell holds 1.34 s and 2.66 p electrons, of which the p orbital along the axis of Vzz holds 0.89 electrons, and the two across it 0.89 each on average. These counts move charge from anions to cations, so they compare only between sites with like neighbours, and to about 0.03 electron. In our tests an imbalance of under 0.2 electron followed the gradient poorly. In a few test crystals an s electron was worth about +3.6 mm/s of shift, and a p electron −0.4."]}, "run_times": {"this_property": ["r²SCAN single point with electric field gradients, 2 runs (6 atoms): 11 s (2,160 k-points) and 38 s (4,500 k-points) on 16 vCPUs (AMD EPYC).", "r²SCAN single point (6 atoms, 972 k-points): 77 s on 4 vCPUs (Intel Xeon).", "Together these used 18 vCPU-minutes."]}}